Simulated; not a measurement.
{"fragment": "Ru(CO)2", "formula": "RuC2O2", "covered_by": "CO*, 8 in the cell, or 7.9 a nm²", "face": "Ru(0001)", "about": "Part of a network of reactions for the thermal atomic layer deposition of Ru on itself. The slab was cut from the crystal at rev-vdW-DF2's lattice (a = 2.711, c = 4.276 Å), and is 6.4 Å thick, with its lowest 50% of atoms held. In rev-vdW-DF2's tests of this slab with Cl, CO and an adatom, a finer k-mesh than the energies' moved an energy of adsorption by up to 0.01 eV (0.5%), a wider cell (where the site was the same) by 0.01 eV (0.6%), and more held layers by 0.07 eV (3.3%), where the percentages are of those energies' mean size.", "method": "Plane-wave PAW DFT in our DFT code. rev-vdW-DF2 made the structures and vibrations, from starts that learned potentials proposed, and r²SCAN+rVV10, optB88-vdW and RPBE are single points on those structures. optB88-vdW is close kin to rev-vdW-DF2, so their agreement shows little. RPBE has no dispersion, so it binds large fragments too weakly, to the slab and to each other. A star marks what is adsorbed. Energies are electronic, with no zero-point energy unless they say so. PET-MAD ran with D3 dispersion. The slab is Ru64, with its lowest 32 atoms held, in a cell of 1.02 nm² by 25 Å, with a dipole correction. Its k-mesh is 2×2 shifted for structures and 3×3 shifted for energies, which are extrapolated from a Gaussian smearing of 0.2 eV. Each energy had a search for lower electronic states. rev-vdW-DF2's also tested for a magnet, and the other methods have spin only where it found one. In a bond or a structure the slab's atoms are marked (s) and the layer's (l), and z is from the slab's highest atom under the layer alone. Atoms count as bonded within 1.22 times the sum of their covalent radii plus 0.1 Å, and hollows of different stacking aren't told apart. Wavenumbers are with the slab held still, so by the reduced mass the stretch of a bond to one of its atoms is too low, by up to about half where that atom is much the lighter. The layer is held still too, so the stretch of a heavy atom's bond to one of its light atoms can be several times too low. The layer's copies are spectators, and whatever the equation names is added to them. Every structure has that same count, which stay whole on the slab but are arranged anew, and its energy is taken against the layer alone, as its own search arranged it, which needn't be the lowest way. What is added can squeeze the spectators into the rest of a small cell, which can cost more than on a wide face at this coverage. Only a metal atom that is added, bare or in a complex, may bond to spectators, and not if one of its ligands is their like. Any other bond to one counts as another species, and so as another step. Whether such a layer would form, or last at a process's temperature, isn't tested here.", "the_layer_alone_in_rev-vdW-DF2": {"copies_by_their_bonds": {"C to 1 Ru": 8}}, "known_errors": ["Against 9 binding energies of H, O and small molecules on Ru, Rh and Ir, derived from measurements, the mean absolute error was 0.33 eV (29% of the mean size) in rev-vdW-DF2, 0.49 (43%) in r²SCAN+rVV10, 0.33 (29%) in optB88-vdW and 0.29 (25%) in RPBE. In rev-vdW-DF2, all of them were too strong. RPBE's error is mostly that of NH₃ and two alkanes, which it binds too weakly or not at all. In rev-vdW-DF2, 7 differences between them of over 0.2 eV (0.61 on average) were 25% off, and 100% had the right sign. So rev-vdW-DF2 missed our pass mark (0.2 eV and 25%, with differences under 50% off and 85% right in sign). Trends between faces are barely tested. No measured case had a halogen, a precursor or a large ligand, or was on Mo or a compound.", "In all 26 whole reactions that were checked against tabulated enthalpies (of metal halides, carbonyls and RuO₄), all four methods put the way from the gaseous precursor to the film too far uphill, by a mean 1.6 to 1.9 eV a molecule (47% to 57% of the mean size). Their spread doesn't show this error, and how it's shared among the steps is unknown.", "That check is of clean faces. Among spectators only two values were checked, water's binding among O on Ru and CO's barrier to burning among O on Rh (with 0.44 of a layer, against the measured 0.5), and the mean absolute error was 0.18 eV (20% of the mean size) in rev-vdW-DF2, 0.33 (37%) in r²SCAN+rVV10, 0.18 (21%) in optB88-vdW and 0.27 (30%) in RPBE. These are too few for a pass.", "A lower arrangement may exist. A fragment that is no step's reactant has seldom had such a start.", "Of 161 random states and tops on covered faces, a search twice as long from another seed found one lower by over 0.1 eV for 29 (18%), by 1.12 eV at most, and only a higher one for 25. It found one for 1 of the 2 that had none.", "In 14 random cases with no spin in the narrower cells, VASP's r²SCAN+rVV10 gave the saddles' heights over their two ends within 0.008 eV of this program's on average (1.0% of their mean size), and 0.04 eV at worst."], "search": "The learned potential PET-MAD relaxed 56 starts, and then 32 changes to the lowest. Some were set aside, as it bonded to a spectator (23 starts). Another learned potential relaxed the lowest again. DFT relaxed 5 of the proposed structures.", "reaction": "Ru(solid) + 2 CH4(g) + 2 H2O(g) → Ru(CO)2* + 6 H2(g)", "its_energy_eV": {"covered": {"rev-vdW-DF2": 3.87, "r²SCAN+rVV10": 4.28, "optB88-vdW": 3.65, "RPBE": 5.11, "range": "1.46 eV, 35% of their mean size (0.63 eV without RPBE)", "signs": "agree"}, "clean": {"rev-vdW-DF2": 2.8, "r²SCAN+rVV10": 3.03, "optB88-vdW": 2.7, "RPBE": 3.82}}, "rise_from_the_clean_face_eV": {"rev-vdW-DF2": 1.07, "r²SCAN+rVV10": 1.25, "optB88-vdW": 0.95, "RPBE": 1.28, "range": "0.33 eV, 29% of their mean size (0.30 eV without RPBE)", "signs": "agree"}, "in_rev-vdW-DF2": {"bonded": "Ru to 4 Ru", "bonded_on_the_clean_face": "Ru to 3 Ru; C to 2 Ru; O to 1 Ru; C to 3 Ru", "bonds_to_the_slab_Å": {"Ru1–Ru(s)": [2.46, 2.46, 2.94, 3.11]}, "own_bonds_Å": {"Ru1–C2": 1.91, "C2–O3": 1.15, "Ru1–C4": 1.9, "C4–O5": 1.15}, "bader_charge_e": 0.11, "bader_charges_e": {"Ru1": 0.37, "C2": 0.93, "O3": -1.05, "C4": 0.92, "O5": -1.06}, "work_function_eV": {"the_layer_alone": 6.34, "with_it": 6.36}, "wavenumbers_cm-1": "59 73 75 91 94 115 160 355 362 364 435 469 494 1974 2008", "to_the_nearest_spectators_Å": ["O5–O(l) 2.99", "O5–O(l) 3.14", "O3–O(l) 3.18"], "structure_Å": "Ru1 0.00 0.00 1.89; C2 0.02 -1.26 3.32; O3 0.03 -2.00 4.20; C4 0.00 1.48 3.07; O5 0.00 2.36 3.81; Ru(s) 0.00 2.18 -0.08; Ru(s) 1.44 -0.17 -0.10; Ru(s) 0.01 -2.41 -0.07; Ru(s) -1.43 -0.17 -0.10; O(l) 2.77 3.05 2.91; O(l) 0.00 5.25 2.58; O(l) 0.00 -4.79 2.67"}, "doubts": ["Some of these results are doubtful; see the notes after them."], "notes_on_the_results": {"doubts": ["In rev-vdW-DF2 2 of 5 starts of Ru(CO)2* didn't stay as they were. The lowest of those bonded to a spectator, or changed or pushed off one, 0.39 eV below the given state, which may be short-lived.", "Ru(CO)2* on the clean face has a ligand that touches its Ru only by another atom than the usual C, which is 2.55 Å away."]}, "run_times": ["a search for a fragment's layers with the learned potential PET-MAD (104 atoms): 2,716 s on 16 vCPUs (AMD EPYC).", "anneals by molecular dynamics, and relaxations with a learned potential, and not DFT (80 atoms): 136 s on one shared H100.", "relaxations with a learned potential, and not DFT, 2 runs (80 to 85 atoms): 2 to 4 s each on one shared H100.", "rev-vdW-DF2 relaxation of a slab in our DFT code, 9 runs (80 to 85 atoms): 74 to 718 s each on 16 vCPUs (AMD EPYC, Intel Xeon).", "rev-vdW-DF2 single point on a slab in our DFT code, with a search for lower electronic states, 4 runs (80 to 85 atoms): 51 to 270 s each on 16 vCPUs (AMD EPYC, Intel Xeon).", "a search for a fragment's poses with the learned potential PET-MAD (69 atoms): 247 s on 16 vCPUs (AMD EPYC).", "a search for a fragment's poses among spectators with the learned potential PET-MAD (85 atoms): 272 s on 16 vCPUs (AMD EPYC).", "r²SCAN+rVV10 single point on a slab in our DFT code, with a search for lower electronic states, 2 runs (80 to 85 atoms): 172 to 245 s each on 16 vCPUs (AMD EPYC).", "optB88-vdW single point on a slab in our DFT code, with a search for lower electronic states, 2 runs (80 to 85 atoms): 61 to 125 s each on 16 vCPUs (AMD EPYC, Intel Xeon).", "RPBE single point on a slab in our DFT code, with a search for lower electronic states, 2 runs (80 to 85 atoms): 66 to 164 s each on 16 vCPUs (AMD EPYC, Intel Xeon).", "rev-vdW-DF2 force constants of an adsorbate by finite differences in our DFT code (85 atoms): 919 s on 16 vCPUs (Intel Xeon)."]}